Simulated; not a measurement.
{"formula": "Bi2O2S", "space_group": "Pnnm", "property": "a calculation that gave no result", "of": {"calculation": "a search for hops in a learned potential", "settings": {"ion": "Bi", "by": "vacancy"}}, "method": {"name": "a search for hops in a learned potential, for the crystal as relaxed in r²SCAN", "program": "UPET 0.3.1, and the DFT code"}, "notes": ["The remaining notes are on the crystal's structure and ground state.", "Without spin–orbit coupling, the gap in r²SCAN of a compound of Pb, Bi or Po can be far wider than the real one, as it is in PbTe and Bi₂Te₃.", "With spin–orbit coupling a gap in r²SCAN is usually too narrow, so it needn't be nearer the real one than the gap without."], "structure": {"cell": {"a": 3.92, "b": 11.965, "c": 3.849}, "sites": [["Bi", "4g", 0.1111, 0.3556, 0], ["O", "4g", 0.4232, 0.7486, 0], ["S", "2a", 0, 0, 0]], "relaxed_in": "r²SCAN", "starting_structure": "a calculated one from the Materials Project"}, "ground_state": {"method": "r²SCAN", "program": "dft", "energy_above_hull_meV_per_atom": 0, "magnetic_order": "none"}, "notes_on_the_results": {"notes": ["No barrier is given for Bi by vacancies in all three directions, since the search in the learned potential failed to reach the saddle of a hop that may decide the barrier, and a second search, in PET-OMat, gave no sound path either. So DFT had no sound path to calculate. The search ran in the learned potential PET-MAD, in a supercell of 80 atoms that repeats every 11.0 Å, with the crystal's lattice held. The vacancy and its saddles were then relaxed again in a cell of 320 atoms (19.5 Å), whose energies are given. The potential has no notion of charge. Energies are counted from the vacancy's lowest form. The lowest hops are one of 3.56 Å in the ab plane, with its saddle at 0.99 eV; one of 3.85 Å along c, at 2.00 eV; one of 3.92 Å along a, at 2.19 eV; one of 4.61 Å in the ab plane, at 3.15 eV. Of 6 candidate hops, 4 were followed to a saddle. Halfway along, and roughly relaxed by the potential in the smaller cell, one hop whose saddle wasn't reached lies at 2.54 eV. The search broke down there, so that is no result. Every barrier, place, length and energy here, but the perfect crystal's, comes from structures that the learned potential relaxed and DFT didn't. Fixed settings of the search for hops, unless a run says otherwise: BFGS relaxes the defect's forms to 0.015 eV/Å or for 150 steps, whichever comes first. A band starts with 5 to 9 images between its ends, and has springs of 1 eV/Å² and the improved tangent. FIRE moves it to 0.3 eV/Å or for 25 steps, and then, with its top image climbing and looser limits for the others, to 0.04 eV/Å or for 80 steps. A band that passes a resting place is split there. A top image that hasn't settled is then moved on its own, by BFGS. A hop is given up if its ends relax to other places, if over 0.12 eV/Å is left on its top image, or if an atom jumps over 2.2 Å between images. In a larger cell BFGS relaxes each form and saddle to 0.01 eV/Å or for 110 steps, with a saddle kept from moving along its band. Any band still running 120 minutes into the search is stopped, and so is any relaxation at 180 minutes. In the supercell the potential has 1.93 eV for the saddle that limits its own easiest path, and on the same structures, with no atom moved, a second potential, PET-OMat, has 1.97 eV."]}, "run_times": {"this_calculation": ["The learned potential PET-MAD, relaxations and nudged elastic bands for a vacancy's hops (79 atoms, at least 4 paths, minima and saddles relaxed again with 319 atoms): 6.5 min on 16 vCPUs (Intel Xeon).", "The learned potential PET-OMat, relaxations and nudged elastic bands for a vacancy's hops (79 atoms, minima and saddles relaxed again with 319 atoms): 9.0 min on 16 vCPUs (AMD EPYC).", "Together these used 4.1 vCPU-hours."]}}